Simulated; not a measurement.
{"step": "CH3OH* → CH2OH* + H*", "face": "hexagonal MoSi₂(10-11)", "about": "Part of a network of reactions for the thermal atomic layer deposition of MoSi2 on itself. The slab was cut from the crystal at rev-vdW-DF2's lattice (a = 4.612, c = 6.600 Å), and is 6.8 Å thick, with its lowest 45% of atoms held and Si outermost. In rev-vdW-DF2 it had the lowest surface energy, by only 0.7%, of 24 endings of 6 low-index faces that aren't polar, each in its smallest cell, at chemical potentials midway between those of the film's equilibria with its two neighbouring solids. In rev-vdW-DF2's tests of this slab with Cl, CO and an adatom, a finer k-mesh than the energies' moved an energy of adsorption by up to 0.02 eV (1.5%), a wider cell (where the site was the same) by 0.02 eV (1.3%), and more held layers by 0.03 eV (2.0%), where the percentages are of those energies' mean size. The solid MoSi2 of a cycle's reactions is the usual form, against which this one's static energy is +0.028 eV an atom in rev-vdW-DF2. The film is taken to be this form of the crystal, though it may grow in another, or be amorphous.", "method": "Plane-wave PAW DFT in our DFT code. rev-vdW-DF2 made the structures and vibrations, from starts that learned potentials proposed, and r²SCAN+rVV10, optB88-vdW and RPBE are single points on those structures. optB88-vdW is close kin to rev-vdW-DF2, so their agreement shows little, and RPBE has no dispersion, so it binds large fragments too weakly. A star marks what is adsorbed. Each fragment is alone in its cell on a clean face, where a film that grows is crowded and rough. Energies are electronic, with no zero-point energy unless they say so. The slab is Mo18Si42, with its lowest 27 atoms held, in a cell of 1.07 nm² by 22.5 Å, with a dipole correction. Its k-mesh is 2×2 shifted for structures and 3×3 for energies, which are extrapolated from a Gaussian smearing of 0.2 eV. Each energy had a search for lower electronic states. rev-vdW-DF2's also tested for a magnet, and the other methods have spin only where it found one. Wavenumbers are with the slab held still, so by the reduced mass the stretch of a bond to one of its atoms is too low, by up to about half where that atom is much the lighter. Reactants and products are each at their lowest found, and apart, from runs that aren't among those timed here. Free molecules and solids were relaxed in rev-vdW-DF2 too, in cells and meshes of their own, and each method has one cutoff for them and the slab. Atoms count as bonded within 1.22 times the sum of their covalent radii plus 0.1 Å, and hollows of different stacking aren't told apart.", "search": "The learned potential PET-MAD began 18 scans and 40 guesses with the bonds half made, and refined the lowest, which it also tried at 24 other places. Another learned potential climbed from 32 copies of the lowest tops. DFT tried 2 of the lowest paths, and a lower one may exist. Moves between sites and conformers are taken to be faster than the step. One calculator jumped between all these structures, which is the likely cause of any warning on its trajectory's energy.", "known_errors": ["Against 15 barriers of small molecules on Ru, Rh, Ir and NiAl, derived from measurements (three are those of functionals that match molecular beams, one of them RPBE), the mean absolute error was 0.41 eV (46% of the mean size) in rev-vdW-DF2, 0.50 (55%) in r²SCAN+rVV10, 0.35 (39%) in optB88-vdW and 0.16 (18%) in RPBE. On average rev-vdW-DF2 put the 7 from the gas 0.56 eV (77%) too low, the 5 splittings on the surface 0.29 eV (31%) too low and the 3 recombinations 0.28 eV (22%) too high. In rev-vdW-DF2, 29 differences between them of over 0.2 eV (0.87 on average) were 58% off, and 86% had the right sign. So rev-vdW-DF2 missed our pass mark (0.2 eV and 25%, with differences under 50% off and 85% right in sign). RPBE met it. Trends between faces are barely tested. No measured case had a halogen, a precursor or a large ligand, or was on Mo or a silicide.", "A random 162 steps were searched again on PET-MAD alone, about three times as hard and from another seed. In rev-vdW-DF2 its top was over 0.1 eV lower (about 14% of a typical barrier) in 24, and that much higher in 11. Only 10 of the lower ones were converged saddles that lead to the products, and those were at most 0.5 eV lower.", "As a test of the program alone, VASP made r²SCAN+rVV10 single points on the same structures for 1099 steps of smaller fragments without spin. Its barriers differed from our DFT code's by a mean 0.004 eV (0.6% of their mean size), and by at most 0.03."], "outcome": "The top is a saddle that was converged on DFT's forces, with a negative curvature along its mode. DFT relaxations from its two sides gave the structures before and after it. Those could stop at 0.05 eV/Å, so either may be a shelf and no true minimum.", "top_above_the_reactants_eV": {"rev-vdW-DF2": 1.38, "r²SCAN+rVV10": 1.4, "optB88-vdW": 1.48, "RPBE": 1.58, "range": "0.20 eV, 14% of their mean size (0.10 eV without RPBE)"}, "top_above_the_free_molecule_eV": {"rev-vdW-DF2": 0.75, "r²SCAN+rVV10": 0.67, "optB88-vdW": 0.85, "RPBE": 1.54, "range": "0.87 eV, 91% of their mean size (0.18 eV without RPBE)", "signs": "agree"}, "reaction_energy_eV": {"rev-vdW-DF2": -0.2, "r²SCAN+rVV10": -0.39, "optB88-vdW": -0.21, "RPBE": 0.03, "range": "0.42 eV, 202% of their mean size (0.19 eV without RPBE)", "signs": "too near zero to tell"}, "rates": {"about": "By transition-state theory, at kT/h over the highest in free energy of the top and the two sides, with no tunnelling, diffusion or count of equivalent paths. Where two fragments meet, a constant is per site, and is to be multiplied by both coverages. The adsorbate's atoms vibrate harmonically on a rigid slab, with imaginary modes and those under 50 cm⁻¹ raised to that, which understates the entropy of what is loosely bound.", "°C": [200, 300, 400], "forward": {"rev-vdW-DF2_zero_point_change_to_the_top_eV": -0.15, "rev-vdW-DF2_prefactor_over_the_top_at_300_°C_per_s": "5.1e+11", "log10_rate_constant_per_s": {"rev-vdW-DF2": [-1.4, 0.9, 2.5], "r²SCAN+rVV10": [-1.6, 0.7, 2.4], "optB88-vdW": [-2.4, 0.1, 1.8], "RPBE": [-3.5, -0.8, 1.0], "range": [2.1, 1.7, 1.5], "range_without_RPBE": [1.0, 0.8, 0.7]}}, "backward": {"rev-vdW-DF2_zero_point_change_to_the_top_eV": -0.05, "rev-vdW-DF2_prefactor_over_the_top_at_300_°C_per_s": "1.0e+13", "log10_rate_constant_per_s": {"rev-vdW-DF2": [-3.4, -0.5, 1.6], "r²SCAN+rVV10": [-5.6, -2.3, 0.0], "optB88-vdW": [-4.5, -1.4, 0.8], "RPBE": [-3.1, -0.2, 1.8], "range": [2.5, 2.1, 1.8], "range_without_RPBE": [2.2, 1.8, 1.6]}}, "from_the_gas": {"about": "Of an ideal gas that is trapped at every collision, and then either leaves or takes this step, on 15 sites a nm².", "collisions_per_site_and_s_at_10_Pa": [14000.0, 13000.0, 12000.0], "log10_chance_per_collision": {"rev-vdW-DF2": [-11.8, -10.5, -9.6], "r²SCAN+rVV10": [-11.0, -9.8, -8.9], "optB88-vdW": [-12.8, -11.3, -10.2], "RPBE": [-20.2, -17.4, -15.4], "range": [9.2, 7.6, 6.5], "range_without_RPBE": [1.8, 1.5, 1.3]}}}, "in_rev-vdW-DF2": {"apart": {"CH3OH*": "O to 1 Si", "CH2OH*": "C to 1 Si; O to 1 Mo", "H*": "H to 1 Mo and 1 Si"}, "along_the_path": {"before": {"eV_against_the_top_on_the_structures_mesh": -1.37, "parting_C1–H2_Å": 1.1, "bonded": "O to 1 Si"}, "top": {"eV_against_the_top_on_the_structures_mesh": 0.0, "parting_C1–H2_Å": 1.39, "bonded": "C to 1 Mo; H to 1 Mo; O to 1 Si"}, "after": {"eV_against_the_top_on_the_structures_mesh": -0.5, "parting_C1–H2_Å": 2.07, "bonded": "C to 1 Mo; H to 1 Mo and 1 Si; O to 1 Si"}}, "at_the_top": {"bonds_to_the_slab_Å": {"C1–Mo(s)": [2.56], "H2–Mo(s)": [1.86], "O5–Si(s)": [1.95]}, "own_bonds_Å": {"C1–H2": 1.39, "C1–H3": 1.1, "C1–H4": 1.1, "C1–O5": 1.51, "O5–H6": 1.0}, "bader_charge_e": -0.43, "bader_charges_e": {"C1": 0.15, "H2": -0.1, "H3": 0.06, "H4": 0.06, "O5": -1.14, "H6": 0.55}, "work_function_eV": {"clean": 5.07, "with_it": 4.51}, "d_band_centre_of_the_bonded_atoms_when_clean_eV": -0.1, "largest_move_of_a_slab_atom_Å": 0.28, "wavenumbers_cm-1": "848i 152 192 239 293 402 550 714 772 853 1130 1192 1297 1381 1687 2966 3052 3149", "structure_Å": "C1 0.00 0.00 1.28; H2 -1.12 -0.22 0.49; H3 -0.04 -1.04 1.64; H4 -0.41 0.69 2.03; O5 1.49 0.25 1.23; H6 1.60 1.25 1.24; Mo(s) -0.65 0.55 -1.13; Si(s) 1.87 -0.19 -0.63"}}, "notes": ["No barrier was sought between the gas and its adsorbed state."], "doubts": ["Some of these results are doubtful; see the notes after them."], "notes_on_the_results": {"doubts": ["CH2OH* moves an atom of the slab by 0.88 Å, so it doesn't simply lie on the face as that was cut."]}, "run_times": ["a search for a fragment's poses with the learned potential PET-MAD (66 atoms): 167 s on 16 vCPUs (Intel Xeon).", "a search for a step's saddles with the learned potential PET-MAD (66 atoms): 1,071 s on 16 vCPUs (Intel Xeon).", "rev-vdW-DF2 search for a saddle and its ends in our DFT code, with the learned potential PET-MAD choosing the steps (66 atoms): 358 s on 16 vCPUs (AMD EPYC).", "rev-vdW-DF2 relaxation of a slab in our DFT code (60 atoms): 35 s on 16 vCPUs (Intel Xeon).", "rev-vdW-DF2 single point on a slab in our DFT code, with a search for lower electronic states, 3 runs (60 to 66 atoms): 17 to 202 s each on 16 vCPUs (AMD EPYC).", "r²SCAN+rVV10 single point on a slab in our DFT code, with a search for lower electronic states, 2 runs (60 to 66 atoms): 61 to 155 s each on 16 vCPUs (AMD EPYC, Intel Xeon).", "optB88-vdW single point on a slab in our DFT code, with a search for lower electronic states, 2 runs (60 to 66 atoms): 72 to 101 s each on 16 vCPUs (Intel Xeon).", "RPBE single point on a slab in our DFT code, with a search for lower electronic states, 2 runs (60 to 66 atoms): 34 to 70 s each on 16 vCPUs (Intel Xeon).", "searches for saddles and their ends with a learned potential, and not DFT (66 atoms): 29 s on one shared H100.", "rev-vdW-DF2 force constants of an adsorbate by finite differences in our DFT code (66 atoms): 350 s on 16 vCPUs (Intel Xeon)."]}